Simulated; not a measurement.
{"series": "Ti(CH3)Cl2*, on the clean faces of conductors", "what_changes": "the face", "about": "These values are gathered from the members' own records, and the series may have further members that aren't given here. A pair of members is compared in the methods that have both. The methods disagree on it if two put it in opposite orders, each by more than any stated margin, and it's otherwise too close to tell if one is within that margin. Signs are counted likewise. A percentage is null where the mean size is within the margin. Agreement between methods doesn't show that they're right.", "quantities": [{"quantity": "the energy of Ti(solid) + CH4(g) + 2 HCl(g) → Ti(CH3)Cl2* + 1.5 H2(g), in eV", "methods_and_checks": ["Plane-wave PAW DFT. rev-vdW-DF2 made the structures and vibrations, from starts that learned potentials proposed, and r²SCAN+rVV10, optB88-vdW and RPBE are single points on those structures. optB88-vdW is close kin to rev-vdW-DF2, so their agreement shows little, and RPBE has no dispersion, so it binds large fragments too weakly. A star marks what is adsorbed. Each fragment is alone in its cell on a clean face, where a film that grows is crowded and rough. Energies are electronic, with no zero-point energy unless they say so. Against 9 binding energies of H, O and small molecules on Ru, Rh and Ir, derived from measurements, the mean absolute error was 0.33 eV (29% of the mean size) in rev-vdW-DF2, 0.49 (43%) in r²SCAN+rVV10, 0.33 (29%) in optB88-vdW and 0.29 (25%) in RPBE. In rev-vdW-DF2, all of them were too strong. RPBE's error is mostly that of NH₃ and two alkanes, which it binds too weakly or not at all. In rev-vdW-DF2, 7 differences between them of over 0.2 eV (0.61 on average) were 25% off, and 100% had the right sign. So rev-vdW-DF2 missed our pass mark (0.2 eV and 25%, with differences under 50% off and 85% right in sign). Trends between faces are barely tested. No measured case had a halogen, a precursor or a large ligand, or was on Mo or a compound. In all 26 whole reactions that were checked against tabulated enthalpies (of metal halides, carbonyls and RuO₄), all four methods put the way from the gaseous precursor to the film too far uphill, by a mean 1.6 to 1.9 eV a molecule (47% to 57% of the mean size). Their spread doesn't show this error, and how it's shared among the steps is unknown."], "members": [{"member": "Al₃Ti(110)", "note": "It has a moment in r²SCAN+rVV10 that differs from rev-vdW-DF2's by over 2 μB, so that energy may include the slab's own magnetism.", "rev-vdW-DF2": -3.36, "r²SCAN+rVV10": -3.73, "optB88-vdW": -3.53, "RPBE": -2.38}, {"member": "C49-TiSi₂(021)", "note": "It moves an atom of the slab by 1.48 Å, so it doesn't simply lie on the face as that was cut.", "rev-vdW-DF2": -3.35, "r²SCAN+rVV10": -3.64, "optB88-vdW": -3.5, "RPBE": -1.97}, {"member": "C54-TiSi₂(111)", "rev-vdW-DF2": -2.79, "r²SCAN+rVV10": -2.91, "optB88-vdW": -2.9, "RPBE": -1.55}, {"member": "C54-TiSi₂(131)", "rev-vdW-DF2": -4.94, "r²SCAN+rVV10": -5.32, "optB88-vdW": -5.15, "RPBE": -3.83}, {"member": "TiN(100)", "rev-vdW-DF2": -3.81, "r²SCAN+rVV10": -4.22, "optB88-vdW": -4.08, "RPBE": -2.43}, {"member": "Ti₅Si₃(0001)", "note": "It has no spin in r²SCAN+rVV10, which would make the slab a stronger magnet. Its energy includes rev-vdW-DF2's change with spin less the clean slab's, of -0.03 eV. It had the program's warning on its electronic state: unconfirmed state.", "rev-vdW-DF2": -4.88, "r²SCAN+rVV10": -5.18, "optB88-vdW": -4.98, "RPBE": -3.6}, {"member": "γ-TiAl(110)", "note": "It has a moment, but r²SCAN+rVV10 would make the whole slab a magnet. So that method ran without spin, and its energy includes rev-vdW-DF2's change with spin, of -0.01 eV. It has a moment in RPBE that differs from rev-vdW-DF2's by over 2 μB, so that energy may include the slab's own magnetism.", "rev-vdW-DF2": -3.48, "r²SCAN+rVV10": -3.74, "optB88-vdW": -3.67, "RPBE": -2.59}], "agreement": {"margin": 0.05, "all methods but RPBE": {"on_each_member's_sign": {"agree": 7, "disagree": 0}, "on_each_pair's_order": {"agree": 19, "disagree": 0, "too_close_to_tell": 2}}, "all methods": {"on_each_member's_sign": {"agree": 7, "disagree": 0}, "on_each_pair's_order": {"agree": 17, "disagree": 1, "too_close_to_tell": 3}}, "r²SCAN+rVV10 against rev-vdW-DF2": {"on_each_member's_sign": {"agree": 7, "disagree": 0}, "on_each_pair's_order": {"agree": 19, "disagree": 0, "too_close_to_tell": 2}, "mean_difference": -0.304, "mean_absolute_difference_as_percent_of_the_mean_size": 8.0, "mean_absolute_difference_in_changes_between_members_as_percent_of_their_mean_size": 11.9}, "optB88-vdW against rev-vdW-DF2": {"on_each_member's_sign": {"agree": 7, "disagree": 0}, "on_each_pair's_order": {"agree": 20, "disagree": 0, "too_close_to_tell": 1}, "mean_difference": -0.171, "mean_absolute_difference_as_percent_of_the_mean_size": 4.5, "mean_absolute_difference_in_changes_between_members_as_percent_of_their_mean_size": 7.5}, "RPBE against rev-vdW-DF2": {"on_each_member's_sign": {"agree": 7, "disagree": 0}, "on_each_pair's_order": {"agree": 18, "disagree": 1, "too_close_to_tell": 2}, "mean_difference": 1.18, "mean_absolute_difference_as_percent_of_the_mean_size": 31.0, "mean_absolute_difference_in_changes_between_members_as_percent_of_their_mean_size": 24.5}}}]}